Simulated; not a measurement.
{"step": "Ir(MeCp)(chd)* → Ir(cyclo[CH2CHCHCHCHCH])(MeCp)* + H*", "abbreviations": {"MeCp": "methylcyclopentadienyl, C6H7", "chd": "1,3-cyclohexadiene, C6H8"}, "face": "Ir(100)", "about": "Part of a network of reactions for the thermal atomic layer deposition of Ir on itself. The slab was cut from the crystal at rev-vdW-DF2's lattice (a = 3.859 Å), and is 7.7 Å thick, with its lowest 60% of atoms held. In rev-vdW-DF2 its surface energy is 22% above that of the lowest face that was tried, (111). In rev-vdW-DF2's tests of this slab with Cl, CO and an adatom, a finer k-mesh than the energies' moved an energy of adsorption by up to 0.009 eV (0.5%), a wider cell (where the site was the same) by 0.02 eV (0.9%), and more held layers by 0.06 eV (3.3%), where the percentages are of those energies' mean size. This face is as it was cut. A real clean Ir(100) takes on a denser, nearly hexagonal top layer, which many adsorbates undo, and which wasn't calculated.", "method": "Plane-wave PAW DFT in our DFT code. rev-vdW-DF2 made the structures and vibrations, from starts that learned potentials proposed, and r²SCAN+rVV10, optB88-vdW and RPBE are single points on those structures. optB88-vdW is close kin to rev-vdW-DF2, so their agreement shows little, and RPBE has no dispersion, so it binds large fragments too weakly. A star marks what is adsorbed. Each fragment is alone in its cell on a clean face, where a film that grows is crowded and rough. Energies are electronic, with no zero-point energy unless they say so. The slab is Ir125, with its lowest 75 atoms held, in a cell of 1.86 nm² by 27.5 Å, with a dipole correction. Its k-mesh is 2×2 shifted for structures and 3×3 shifted for energies, which are extrapolated from a Gaussian smearing of 0.2 eV. Each energy had a search for lower electronic states. rev-vdW-DF2's also tested for a magnet, and the other methods have spin only where it found one. Wavenumbers are with the slab held still, so by the reduced mass the stretch of a bond to one of its atoms is too low, by up to about half where that atom is much the lighter. Reactants and products are each at their lowest found, and apart, from runs that aren't among those timed here. For a metal complex that any cycle doses, a whole silane, H2, O2, O3 and N2O, that is only among the forms in which it lands from the gas. Free molecules and solids were relaxed in rev-vdW-DF2 too, in cells and meshes of their own, and each method has one cutoff for them and the slab. Atoms count as bonded within 1.22 times the sum of their covalent radii plus 0.1 Å, and hollows of different stacking aren't told apart.", "search": "The learned potential PET-MAD began 18 scans and 40 guesses with the bonds half made, and refined the lowest, which it also tried at 24 other places. Another learned potential climbed from 32 copies of the lowest tops. A second search began from a low pose of Ir(MeCp)(chd)* that DFT had relaxed. DFT tried 6 of the lowest paths, and a lower one may exist. Moves between sites and conformers are taken to be faster than the step. One calculator jumped between all these structures, which is the likely cause of any warning on its trajectory's energy.", "known_errors": ["Against 15 barriers of small molecules on Ru, Rh, Ir and NiAl, derived from measurements (three are those of functionals that match molecular beams, one of them RPBE), the mean absolute error was 0.41 eV (46% of the mean size) in rev-vdW-DF2, 0.50 (55%) in r²SCAN+rVV10, 0.35 (39%) in optB88-vdW and 0.16 (18%) in RPBE. On average rev-vdW-DF2 put the 7 from the gas 0.56 eV (77%) too low, the 5 splittings on the surface 0.29 eV (31%) too low and the 3 recombinations 0.28 eV (22%) too high. In rev-vdW-DF2, 29 differences between them of over 0.2 eV (0.87 on average) were 58% off, and 86% had the right sign. So rev-vdW-DF2 missed our pass mark (0.2 eV and 25%, with differences under 50% off and 85% right in sign). RPBE met it. Trends between faces are barely tested. No measured case had a halogen, a precursor or a large ligand, or was on Mo or a silicide.", "In all 26 whole reactions that were checked against tabulated enthalpies (of metal halides, carbonyls and RuO₄), all four methods put the way from the gaseous precursor to the film too far uphill, by a mean 1.6 to 1.9 eV a molecule (47% to 57% of the mean size). Their spread doesn't show this error, and how it's shared among the steps is unknown.", "A random 162 steps were searched again on PET-MAD alone, about three times as hard and from another seed. In rev-vdW-DF2 its top was over 0.1 eV lower (about 14% of a typical barrier) in 24, and that much higher in 11. Only 10 of the lower ones were converged saddles that lead to the products, and those were at most 0.5 eV lower.", "As a test of the program alone, VASP made r²SCAN+rVV10 single points on the same structures for 1099 steps of smaller fragments without spin. Its barriers differed from our DFT code's by a mean 0.004 eV (0.6% of their mean size), and by at most 0.03."], "outcome": "The top is a saddle that was converged on DFT's forces, with a negative curvature along its mode. DFT relaxations from its two sides gave the structures before and after it. Those could stop at 0.05 eV/Å, so either may be a shelf and no true minimum. It's the highest point of a path of several stages, not all of which DFT followed.", "top_above_the_reactants_eV": {"rev-vdW-DF2": 0.22, "r²SCAN+rVV10": 0.04, "optB88-vdW": 0.42, "RPBE": 0.82, "range": "0.78 eV, 208% of their mean size (0.38 eV without RPBE)"}, "top_above_the_free_molecule_eV": {"rev-vdW-DF2": -4.39, "r²SCAN+rVV10": -5.17, "optB88-vdW": -4.1, "RPBE": -1.1, "range": "4.07 eV, 110% of their mean size (1.07 eV without RPBE)", "signs": "agree"}, "reaction_energy_eV": {"rev-vdW-DF2": -1.23, "r²SCAN+rVV10": -1.51, "optB88-vdW": -1.07, "RPBE": -0.51, "range": "1.00 eV, 93% of their mean size (0.44 eV without RPBE)", "signs": "agree"}, "rates": {"about": "By transition-state theory, at kT/h over the highest in free energy of the top and the two sides, with no tunnelling, diffusion or count of equivalent paths. Where two fragments meet, a constant is per site, and is to be multiplied by both coverages. The adsorbate's atoms vibrate harmonically on a rigid slab, with imaginary modes and those under 50 cm⁻¹ raised to that, which understates the entropy of what is loosely bound.", "°C": [200, 300, 400], "forward": {"rev-vdW-DF2_zero_point_change_to_the_top_eV": -0.24, "rev-vdW-DF2_prefactor_over_the_top_at_300_°C_per_s": "6.5e+11", "log10_rate_constant_per_s": {"rev-vdW-DF2": [11.9, 12.0, 12.0], "r²SCAN+rVV10": [13.0, 13.1, 13.1], "optB88-vdW": [9.8, 10.2, 10.5], "RPBE": [5.6, 6.7, 7.5], "range": [7.4, 6.4, 5.6], "range_without_RPBE": [3.2, 2.9, 2.6]}}, "backward": {"rev-vdW-DF2_zero_point_change_to_the_top_eV": -0.02, "rev-vdW-DF2_prefactor_over_the_top_at_300_°C_per_s": "4.2e+12", "log10_rate_constant_per_s": {"rev-vdW-DF2": [-2.7, 0.0, 1.9], "r²SCAN+rVV10": [-4.7, -1.4, 0.9], "optB88-vdW": [-3.2, -0.4, 1.5], "RPBE": [-1.4, 1.1, 2.8], "range": [3.3, 2.5, 1.9], "range_without_RPBE": [2.0, 1.4, 1.0]}}, "from_the_gas": {"about": "Of an ideal gas that is trapped at every collision, and then either leaves or takes this step, on 15 sites a nm².", "collisions_per_site_and_s_at_10_Pa": [4300.0, 3900.0, 3600.0], "log10_chance_per_collision": {"rev-vdW-DF2": [0.0, 0.0, 0.0], "r²SCAN+rVV10": [0.0, 0.0, 0.0], "optB88-vdW": [0.0, 0.0, 0.0], "RPBE": [0.0, 0.0, 0.0], "range": [0.0, 0.0, 0.0], "range_without_RPBE": [0.0, 0.0, 0.0]}}}, "in_rev-vdW-DF2": {"apart": {"Ir(MeCp)(chd)*": "Ir to 4 Ir; C to 1 Ir (×4)", "Ir(cyclo[CH2CHCHCHCHCH])(MeCp)*": "Ir to 4 Ir; C to 1 Ir (×9)", "H*": "H to 2 Ir"}, "along_the_path": {"before": {"eV_against_the_top_on_the_structures_mesh": -0.62, "parting_C24–H25_Å": 1.11, "bonded": "Ir to 4 Ir; C to 1 Ir (×6)"}, "top": {"eV_against_the_top_on_the_structures_mesh": 0.0, "parting_C24–H25_Å": 1.34, "bonded": "Ir to 4 Ir; C to 1 Ir (×6); C to 2 Ir; H to 1 Ir (×2)"}, "after": {"eV_against_the_top_on_the_structures_mesh": -0.52, "parting_C24–H25_Å": 2.28, "bonded": "Ir to 4 Ir; C to 1 Ir (×6); C to 2 Ir; H to 1 Ir; H to 2 Ir"}}, "at_the_top": {"bonds_to_the_slab_Å": {"Ir1–Ir(s)": [2.56, 2.62, 2.63, 2.69], "C6–Ir(s)": [2.12], "C7–Ir(s)": [2.11], "C9–Ir(s)": [2.25], "C13–Ir(s)": [2.22], "C15–Ir(s)": [2.18, 2.36], "H16–Ir(s)": [1.89], "C24–Ir(s)": [2.33], "H25–Ir(s)": [1.78], "C27–Ir(s)": [2.19]}, "own_bonds_Å": {"C2–C6": 1.52, "C6–C7": 1.51, "C7–C9": 1.49, "Ir1–C11": 2.06, "C9–C11": 1.51, "C6–C13": 1.51, "C11–C13": 1.51, "C15–H16": 1.17, "Ir1–C17": 2.15, "C15–C17": 1.49, "Ir1–C19": 2.17, "C17–C19": 1.43, "C19–C21": 1.52, "C21–C24": 1.54, "C24–H25": 1.34, "C15–C27": 1.5, "C24–C27": 1.47}, "bader_charge_e": -0.24, "bader_charges_e": {"Ir1": 0.23, "C2": 0.03, "C6": -0.08, "C7": -0.11, "C9": -0.09, "C11": -0.1, "C13": -0.1, "C15": -0.17, "C17": -0.08, "C19": -0.08, "C21": 0.06, "C24": -0.05, "C27": -0.11}, "work_function_eV": {"clean": 5.81, "with_it": 4.51}, "d_band_centre_of_the_bonded_atoms_when_clean_eV": -2.03, "largest_move_of_a_slab_atom_Å": 0.21, "wavenumbers_cm-1": "239i 95 107 109 133 154 168 174 203 215 228 240 259 303 334 346 386 392 426 498 501 504 545 567 596 623 675 689 737 786 799 807 834 855 858 884 885 898 905 917 923 937 949 959 983 999 1005 1007 1070 1083 1117 1149 1171 1173 1190 1192 1202 1228 1233 1236 1280 1284 1320 1329 1343 1391 1414 1418 1419 1620 2176 2853 2887 2889 2907 2956 2967 2980 3003 3014 3020 3027 3030 3044", "structure_Å": "Ir1 0.00 0.00 1.82; C2 1.62 -4.94 2.98; H3 1.34 -4.71 4.02; H4 2.72 -4.88 2.89; H5 1.33 -5.99 2.76; C6 0.93 -3.98 2.03; C7 -0.58 -4.04 1.99; H8 -1.05 -4.84 2.57; C9 -1.09 -2.65 2.18; H10 -2.08 -2.57 2.64; C11 0.05 -1.84 2.74; H12 0.03 -1.72 3.84; C13 1.28 -2.52 2.19; H14 2.23 -2.32 2.69; C15 -1.73 2.48 1.77; H16 -1.47 3.62 1.87; C17 -0.83 1.77 2.72; H18 0.01 2.34 3.12; C19 -1.32 0.62 3.42; H20 -0.84 0.38 4.38; C21 -2.79 0.24 3.41; H22 -2.94 -0.83 3.23; H23 -3.18 0.42 4.43; C24 -3.73 1.07 2.50; H25 -4.02 0.14 1.59; H26 -4.72 1.19 2.95; C27 -3.21 2.32 1.92; H28 -3.76 3.24 2.23; Ir(s) -1.30 -1.60 0.20; Ir(s) -1.30 1.27 0.02; Ir(s) 1.49 -1.56 0.20; Ir(s) 1.50 1.23 0.04; Ir(s) 1.46 -4.26 0.00; Ir(s) -1.25 -4.28 0.00; Ir(s) -1.23 3.99 0.03; Ir(s) -4.01 1.24 0.19"}}, "notes": ["Whatever has over nine atoms other than H is in a wider cell than the rest. Each energy is taken against its own cell's clean slab."], "doubts": ["Some of these results are doubtful; see the notes after them."], "notes_on_the_results": {"doubts": ["Ir(MeCp)(chd)* has a ring that lies on the slab, and holds its Ir by only one carbon, so it's well on the way to splitting.", "Ir(cyclo[CH2CHCHCHCHCH])(MeCp)* is 0.29 eV higher in rev-vdW-DF2 in the lowest pose found with no bond past the usual limit.", "Ir(cyclo[CH2CHCHCHCHCH])(MeCp)* has a ring that lies on the slab, and holds its Ir by only one carbon, so it's well on the way to splitting."]}, "run_times": ["a search for a fragment's poses with the learned potential PET-MAD (153 atoms): 2,075 s on 16 vCPUs (Intel Xeon).", "a search for a step's saddles with the learned potential PET-MAD, 2 runs (153 atoms): 3,230 to 5,451 s each on 16 vCPUs (Intel Xeon).", "rev-vdW-DF2 search for a saddle and its ends in our DFT code, with the learned potential PET-MAD choosing the steps, 3 runs (153 atoms): 2,201 to 4,629 s each on 16 vCPUs (AMD EPYC).", "rev-vdW-DF2 relaxation of a slab in our DFT code (125 atoms): 186 s on 16 vCPUs (Intel Xeon).", "a run of our DFT code that needed more memory, 2 runs (125 to 153 atoms): 285 to 365 s each on 16 vCPUs (AMD EPYC, Intel Xeon).", "rev-vdW-DF2 single point on a slab in our DFT code, with a search for lower electronic states, 2 runs (125 to 153 atoms): 719 to 1,316 s each on 32 vCPUs (AMD EPYC, Intel Xeon).", "r²SCAN+rVV10 single point on a slab in our DFT code, with a search for lower electronic states, 2 runs (125 to 153 atoms): 487 to 524 s each on 16 vCPUs (AMD EPYC).", "optB88-vdW single point on a slab in our DFT code, with a search for lower electronic states, 2 runs (125 to 153 atoms): 178 to 186 s each on 16 vCPUs (AMD EPYC).", "RPBE single point on a slab in our DFT code, with a search for lower electronic states, 2 runs (125 to 153 atoms): 165 to 208 s each on 16 vCPUs (AMD EPYC).", "rev-vdW-DF2 single point on a slab in our DFT code, with a search for lower electronic states (125 atoms): 92 s on 16 vCPUs (AMD EPYC).", "searches for saddles and their ends with a learned potential, and not DFT (153 atoms): 33 s on one shared H100.", "rev-vdW-DF2 force constants of an adsorbate by finite differences in our DFT code, 5 runs (153 atoms): 1,446 to 2,451 s each on 16 vCPUs (AMD EPYC, Intel Xeon)."]}